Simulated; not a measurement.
{"formula": "Ba3Ca2Si2N6", "space_group": "C2/c", "property": "effective masses", "method": {"name": "r²SCAN without spin–orbit coupling or phonons, as the bare bands' conductivity masses, averaged over each edge's carriers at 300 K", "program": "The DFT code and BoltzTraP2 26.3.1", "known_error": "In our tests against HSE06 with spin–orbit coupling, r²SCAN's mean masses were 8% off for the electrons of 12 semiconductors and 13% off for the holes of nine, which were mostly too light."}, "notes": ["A carrier's mass is the harmonic mean over directions.", "The distance to the next band is the least at one k-point, among the states within 0.1 eV of the edge.", "Coordinates of k are in the reciprocal axes of the conventional cell.", "The remaining notes are on the crystal's structure and ground state.", "The gap in r²SCAN is typically 20 to 30% too narrow, by our tests."], "structure": {"cell": {"a": 10.059, "b": 6.834, "c": 13.287, "beta": 101.49}, "sites": [["Ba", "4e", 0, 0.0964, 0.25], ["Ba", "8f", 0.0599, 0.2373, 0.9923], ["Ca", "8f", 0.152, 0.4405, 0.7173], ["Si", "8f", 0.2209, 0.3511, 0.4205], ["N", "8f", 0.0637, 0.4535, 0.3707], ["N", "8f", 0.1671, 0.1037, 0.6614], ["N", "8f", 0.2125, 0.0908, 0.4462]], "relaxed_in": "r²SCAN", "starting_structure": "a calculated one from the Materials Project"}, "values": {"electron_mass_mₑ": 0.62, "electron_masses_by_direction_mₑ": {"at 25° from c": 0.49, "at 25° from the normal to the bc plane": 0.57, "along b": 0.97}, "electron_density_of_states_mass_mₑ": 0.6, "effective_density_of_conduction_states_at_300_K_per_cm3": 1.2e+19, "conduction_bottom_at": "Γ", "distance_to_the_next_conduction_band_eV": 0.48, "hole_mass_mₑ": 1.8, "hole_masses_by_direction_mₑ": {"at 18° from a": 0.98, "at 18° from the normal to the ab plane": 2.1, "along b": 7.4}, "hole_density_of_states_mass_mₑ": 2.5, "effective_density_of_valence_states_at_300_K_per_cm3": 1e+20, "valence_top_at": "zone-boundary point k = (1, 0, 0)", "distance_to_the_next_valence_band_eV": 0.04}, "ground_state": {"method": "r²SCAN", "program": "dft", "energy_above_hull_meV_per_atom": 0, "magnetic_order": "none"}, "run_times": {"this_property": ["r²SCAN single point with band energies, 6 runs (26 atoms, 24 k-points): from 11 s (bands at 19 k-points) to 1.7 min (bands at 320 k-points) on 16 vCPUs, summing to 5.8 min.", "BoltzTraP2, band interpolation and Boltzmann transport (26 atoms, 6 bands, 541 irreducible k-points): 20 s on 4 vCPUs (AMD EPYC).", "Together these used 95 vCPU-minutes."]}}